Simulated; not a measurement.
{"formula": "TiV2Au", "space_group": "P4_2/mmc", "property": "electric field gradients and quadrupole couplings", "method": {"name": "r²SCAN", "program": "dft", "known_error": "These runs use the DFT code's usual PAW data, as the ground state did."}, "notes": ["The gradients are for atoms at rest. Vzz is the tensor's principal value of largest size. A coupling is the size of eQVzz/h, for the isotope's tabulated quadrupole moment Q (Stone, IAEA, INDC(NDS)-0833, 2021).", "Spin–orbit coupling is left out, which can move the gradients at and beside Au. In our tests it moved some heavy elements' by next to nothing, and Bi's in Bi₂Se₃ by over half.", "The gradients are those of the magnetic state, whose order, uneven filling of the orbitals or slight distortion can give a site a gradient or an asymmetry that the structure's symmetry forbids. Where it makes a site's atoms differ, the largest is given. An NQR line leaves out the hyperfine field of that order, which would split it.", "The remaining notes are on the crystal's structure and ground state.", "r²SCAN can give a metal moments that are too large, or that the real one lacks, and can choose the wrong order."], "caution": "Some of these results are doubtful; see the notes after them.", "structure": {"cell": {"a": 4.948, "c": 4.99}, "sites": [["Ti", "2e", 0, 0, 0.25], ["V", "4k", 0.249, 0.5, 0.5], ["Au", "2c", 0, 0.5, 0]], "relaxed_in": "r²SCAN", "starting_structure": "a calculated one from the Open Quantum Materials Database"}, "values": {"sites": {"Ti": {"Vzz_1e21_V_per_m2": 3.35, "asymmetry": 0.02, "isotope": "49Ti", "quadrupole_coupling_size_MHz": 20.0, "highest_NQR_line_MHz": 4.29}, "V": {"Vzz_1e21_V_per_m2": -1.01, "asymmetry": 0.39, "isotope": "51V", "quadrupole_coupling_size_MHz": 1.27, "highest_NQR_line_MHz": 0.268}, "Au": {"Vzz_1e21_V_per_m2": -2.72, "asymmetry": 0.71, "Vzz_axis": "at right angles to c", "isotope": "197Au", "quadrupole_coupling_size_MHz": 36.0, "highest_NQR_line_MHz": 19.4}}}, "ground_state": {"method": "r²SCAN", "program": "dft", "energy_above_hull_meV_per_atom": null, "magnetic_order": "antiferromagnetic"}, "notes_on_the_results": {"notes": ["By Löwdin's projections in the DFT code, Au's d orbitals hold 9.45 electrons, and dxy + dx²−y² − (dxz + dyz)/2 − dz² is 0.00, with z along the axis of Vzz. These counts move charge from anions to cations, so they compare only between sites with like neighbours, and to about 0.03 electron. A positive imbalance makes Vzz more positive, but uneven p orbitals, which aren't counted, often outweigh it.", "The gradient at Au is less sure than the known error says. Those of linear gold(I) were 11 to 38% too small, and those of square-planar gold(III) up to 1.9 mm/s off, most of all where the measured one is near zero.", "At Ti and V, a coarser mesh of k-points may change the gradient by up to a quarter, or by 0.04 × 10²¹ V/m² where it is small.", "The remaining notes are on the crystal's structure and ground state.", "We don't give the energy above the hull, which is in doubt."]}, "run_times": {"this_property": ["r²SCAN single point with electric field gradients (8 atoms, 3,240 k-points, spin-polarised): 1.8 min on 16 vCPUs (Intel Xeon).", "r²SCAN single point with electric field gradients on a coarser k-mesh as a check (8 atoms, 1,458 k-points, spin-polarised): 2.8 min on 16 vCPUs (Intel Xeon).", "r²SCAN single point (8 atoms, 700 k-points, spin-polarised): 70 s on 16 vCPUs (Intel Xeon).", "Together these used 93 vCPU-minutes."]}}